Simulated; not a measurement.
{"formula": "Nb1.5Mo0.5O5", "space_group": "C2/c", "property": "random alloy", "of": {"alloy": "(Nb1-xMox)2O5", "x": 0.25}, "method": {"name": "r²SCAN on a special quasirandom cell of 56 atoms, at 0 K and without the entropy of mixing; the gap is HSE06's without spin–orbit coupling, from that cell's highest filled level to its lowest empty one", "program": "The DFT code, and icet 4.0 for the arrangement", "known_error": "In our one test on a magnet of a 4d or 5d metal HSE06's gap was about 2 eV wider than the measured one, and in 44 magnetic insulators of 3d metals it missed by 0.7 eV on average."}, "notes": ["The gap is that of one small arrangement, whose outermost levels may lie on a few atoms, so it can differ in a larger cell.", "Without a U, r²SCAN's gap in a compound with moments on an open d shell can be several times too narrow, or missing.", "HSE06 can hold up the moments of an open d shell, and open a false gap in a compound that is really a metal, or make a real gap far too wide.", "The cell holds only 4 Mo atoms, so it is a rough stand-in for a random alloy.", "The formation energy is relative to bcc Mo, bcc Nb and O₂ molecules."], "caution": "Some of these results are doubtful; see the notes after them.", "structure": {"cell": {"a": 12.795, "b": 4.893, "c": 5.516, "beta": 104.16}, "sites": [[{"Nb": 0.75, "Mo": 0.25}, "8f", 0.1405, 0.2414, 0.2567], ["O", "4e", 0, 0.1083, 0.25], ["O", "8f", 0.1107, 0.4457, 0.9776], ["O", "8f", 0.2043, 0.0729, 0.6285]], "relaxed_in": "r²SCAN", "starting_structure": "one between the relaxed Nb2O5 and Mo2O5, both begun in the structure of Nb2O5, which is a measured one from the Crystallography Open Database"}, "values": {"band_gap_eV": 1.09, "mixing_energy_meV_per_atom": 16.6, "interaction_parameter_eV_per_shared_site": 0.31, "formation_energy_eV_per_atom": -2.668, "net_spin_moment_μB_per_atom": 0.07, "mean_sizes_of_spin_moments_in_atomic_spheres_μB": {"Mo": 0.41}, "density_g_per_cm3": 5.3, "volume_Å3_per_atom": 11.96, "volume_above_vegards_law_percent": 0.1}, "ground_state": {"method": "r²SCAN", "program": "dft", "energy_above_hull_meV_per_atom": 32}, "notes_on_the_results": {"notes": ["Among measured and predicted phases the hull is of Nb12MoO33 (P1), Mo4O11 (P2_1/c) and MoO2 (P2_1/c), and lies 15 meV per atom below the end members in this structure, from which the mixing energy is taken.", "Neither end member was found to have moments, and the cell was started with parallel spins on Mo. Another cell, which was started without spin, gave a mixing energy of 22.4 meV per atom, at x = 0.25. No other start was tried, so a lower state may exist.", "The structure is the supercell's average, in Nb2O5's symmetry, and the atoms lie up to 0.09 Å from its sites. A learned potential took the relaxation's first steps, and DFT finished it."]}, "run_times": {"this_property": ["r²SCAN single point, 2 runs (14 atoms): 7 s (60 k-points, spin-polarised) and 11 s (240 k-points) on 4 vCPUs (AMD EPYC).", "r²SCAN relaxation (14 atoms, 60 k-points, 6 steps): 4 s on 16 vCPUs (AMD EPYC).", "r²SCAN single point with band energies (14 atoms, 60 k-points, bands at 135 k-points): 5 s on 16 vCPUs (AMD EPYC).", "r²SCAN single point with band energies, 2 runs (14 atoms, 60 k-points): 5 s (bands at 27 k-points) and 6 s (bands at 42 k-points) on 4 vCPUs (AMD EPYC).", "The learned potential PET-MAD, first guess at the structure, which DFT may not use (14 atoms): 17 s on 4 vCPUs (AMD EPYC).", "r²SCAN single point, 8 runs (14 atoms): from 7 s (120 k-points, light settings) to 36 s (120 k-points, spin-polarised, light settings) on 4 vCPUs (AMD EPYC), summing to 2.5 min.", "r²SCAN single point, 6 runs: from 5 s (28 atoms, 60 k-points, spin-polarised, light settings) to 4.2 min (56 atoms, 150 k-points, spin-polarised) on 16 vCPUs (AMD EPYC), summing to 6.7 min.", "r²SCAN relaxation, 4 runs: from 10 s (14 atoms, 100 k-points, 7 steps) to 2.6 min (56 atoms, 64 k-points, spin-polarised, 3 steps) on 16 vCPUs (AMD EPYC), summing to 5.2 min.", "r²SCAN single point with band energies, 4 runs: from 12 s (14 atoms, 288 k-points, bands at 419 k-points) to 8.3 min (56 atoms, 150 k-points, bands at 146 k-points, spin-polarised) on 16 vCPUs (AMD EPYC), summing to 18 min.", "The learned potential PET-OMat, relaxations of the shaken end members, with the choice of their supercell (56 atoms): 34 s on 4 vCPUs (AMD EPYC).", "icet and the learned potential PET-OMat, search for a special quasirandom structure, and its relaxation to start DFT from (56 atoms): 1.8 min on 4 vCPUs (AMD EPYC).", "r²SCAN relaxation, unconverged, 3 runs (56 atoms, 64 k-points): from 2.8 min (6 steps) to 5.9 min (spin-polarised, 7 steps) on 16 vCPUs (AMD EPYC), summing to 14 min.", "HSE06 single point with band energies (56 atoms, 12 k-points, bands at 5 k-points, spin-polarised): 2.6 min on 32 vCPUs (AMD EPYC).", "Together these used 14 vCPU-hours.", "Its runs, timed or not, include those on its pure end members."]}}